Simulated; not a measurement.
{"formula": "Fe2Rh3Pt3", "space_group": "Pmmm", "property": "electric field gradients and quadrupole couplings", "method": {"name": "r²SCAN", "program": "dft", "known_error": "These runs use the DFT code's usual PAW data, as the ground state did."}, "notes": ["The gradients are for atoms at rest. Vzz is the tensor's principal value of largest size. A site's number counts its element's sites in the structure's order.", "Spin–orbit coupling is left out, which can move the gradients at and beside Pt. In our tests it moved some heavy elements' by next to nothing, and Bi's in Bi₂Se₃ by over half.", "The gradients are those of the magnetic state, whose order, uneven filling of the orbitals or slight distortion can give a site a gradient or an asymmetry that the structure's symmetry forbids. Where it makes a site's atoms differ, the largest is given.", "The remaining notes are on the crystal's structure and ground state.", "r²SCAN can give a metal moments that are too large, or that the real one lacks, and can choose the wrong order."], "caution": "Some of these results are doubtful; see the notes after them.", "values": {"sites": {"Fe": {"Vzz_1e21_V_per_m2": 0.83, "asymmetry": 0.77}, "Rh1": {"Vzz_1e21_V_per_m2": 0.88, "asymmetry": 0.58}, "Rh2": {"Vzz_1e21_V_per_m2": -0.85, "asymmetry": 0.27}, "Rh3": {"Vzz_1e21_V_per_m2": 1.18, "asymmetry": 0.39}, "Pt1": {"Vzz_1e21_V_per_m2": -3.97, "asymmetry": 0.55, "Vzz_axis": "along a"}, "Pt2": {"Vzz_1e21_V_per_m2": -3.5, "asymmetry": 0.2, "Vzz_axis": "along c"}}}, "structure": {"cell": {"a": 3.833, "b": 3.856, "c": 7.612}, "sites": [["Fe", "2q", 0, 0, 0.2461], ["Rh", "1b", 0.5, 0, 0], ["Rh", "1d", 0.5, 0, 0.5], ["Rh", "1e", 0, 0.5, 0], ["Pt", "1g", 0, 0.5, 0.5], ["Pt", "2t", 0.5, 0.5, 0.2478]], "relaxed_in": "r²SCAN", "starting_structure": "a calculated one from the Alexandria database"}, "ground_state": {"method": "r²SCAN", "program": "dft", "energy_above_hull_meV_per_atom": 0, "magnetic_order": "ferromagnetic"}, "notes_on_the_results": {"notes": ["By Löwdin's projections in the DFT code, Pt1's d orbitals hold 8.96 electrons, and dxy + dx²−y² − (dxz + dyz)/2 − dz² is +0.06, with z along the axis of Vzz; Pt2's d orbitals hold 8.93 electrons, and dxy + dx²−y² − (dxz + dyz)/2 − dz² is +0.05, with z along the axis of Vzz. These counts move charge from anions to cations, so they compare only between sites with like neighbours, and to about 0.03 electron. A positive imbalance makes Vzz more positive, but uneven p orbitals, which aren't counted, often outweigh it.", "The gradient at Pt1 and Pt2 is what is left of large parts that cancel.", "At Fe, Rh1, Rh2 and Rh3, a coarser mesh of k-points may change the gradient by up to a quarter, or by 0.04 × 10²¹ V/m² where it is small.", "We haven't compared a gradient at Pt1 and Pt2 with measurement, so the known error doesn't cover it."]}, "run_times": {"this_property": ["r²SCAN single point with electric field gradients (8 atoms, 3,564 k-points, spin-polarised): 4.2 min on 16 vCPUs (Intel Xeon).", "r²SCAN single point with electric field gradients on a coarser k-mesh as a check (8 atoms, 1,584 k-points, spin-polarised): 65 s on 16 vCPUs (Intel Xeon).", "r²SCAN single point (8 atoms, 800 k-points, spin-polarised): 29 s on 16 vCPUs (AMD EPYC).", "Together these used 93 vCPU-minutes."]}}